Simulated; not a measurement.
{"step": "Mo(PhEt)2* → Mo(cyclo[C(CHCH3)CHCHCHCHCH])(PhEt)* + H*", "covered_by": "H*, 16 in the cell, or 9.1 a nm²", "abbreviations": {"PhEt": "ethylbenzene, C8H10"}, "face": "Mo(110)", "about": "Part of a network of reactions for the thermal atomic layer deposition of Mo on itself. The slab was cut from the crystal at rev-vdW-DF2's lattice (a = 3.149 Å), and is 6.7 Å thick, with its lowest 50% of atoms held. In rev-vdW-DF2's tests of this slab with Cl, CO and an adatom, a finer k-mesh than the energies' moved an energy of adsorption by up to 0.03 eV (1.5%), a wider cell (where the site was the same) by 0.02 eV (0.8%), and more held layers by 0.02 eV (0.9%), where the percentages are of those energies' mean size. ", "method": "Plane-wave PAW DFT in our DFT code. rev-vdW-DF2 made the structures and vibrations, from starts that learned potentials proposed, and r²SCAN+rVV10, optB88-vdW and RPBE are single points on those structures. optB88-vdW is close kin to rev-vdW-DF2, so their agreement shows little. RPBE has no dispersion, so it binds large fragments too weakly, to the slab and to each other. A star marks what is adsorbed. Energies are electronic, with no zero-point energy unless they say so. PET-MAD ran with D3 dispersion. The slab is Mo100, with its lowest 50 atoms held, in a cell of 1.75 nm² by 27.5 Å, with a dipole correction. Its k-mesh is 2×2 shifted for structures and 3×3 for energies, which are extrapolated from a Gaussian smearing of 0.2 eV. Each energy had a search for lower electronic states. rev-vdW-DF2's also tested for a magnet, and the other methods have spin only where it found one. In a bond or a structure the slab's atoms are marked (s) and the layer's (l), and z is from the slab's highest atom under the layer alone. Atoms count as bonded within 1.22 times the sum of their covalent radii plus 0.1 Å, and hollows of different stacking aren't told apart. Wavenumbers are with the slab held still, so by the reduced mass the stretch of a bond to one of its atoms is too low, by up to about half where that atom is much the lighter. The layer is held still too, so the stretch of a heavy atom's bond to one of its light atoms can be several times too low. The layer's copies are spectators, and whatever the equation names is added to them. Every structure has that same count, which stay whole on the slab but are arranged anew, and its energy is taken against the layer alone, as its own search arranged it, which needn't be the lowest way. What is added can squeeze the spectators into the rest of a small cell, which can cost more than on a wide face at this coverage. Only a metal atom that is added, bare or in a complex, may bond to spectators, and not if one of its ligands is their like. Any other bond to one counts as another species, and so as another step. Whether such a layer would form, or last at a process's temperature, isn't tested here. Each reactant and product is at its lowest found, in a cell of its own with the whole layer. But Mo(PhEt)2* was sought by landing the free molecule, so a lower form may lie behind a barrier. A path may pass through such a form, and the values still count from the given one.", "the_layer_alone_in_rev-vdW-DF2": {"copies_by_their_bonds": {"H to 3 Mo": 16}}, "search": "The learned potential PET-MAD began 18 scans and 40 guesses with the bonds half made, tried tops in 64 further arrangements of the spectators, and refined the lowest. DFT tried 3 of its lowest paths, and a lower one may exist. Moves between sites, of the spectators too, are taken to be faster than the step.", "known_errors": ["Against 15 barriers of small molecules on Ru, Rh, Ir and NiAl, derived from measurements (three are those of functionals that match molecular beams, one of them RPBE), the mean absolute error was 0.41 eV (46% of the mean size) in rev-vdW-DF2, 0.50 (55%) in r²SCAN+rVV10, 0.35 (39%) in optB88-vdW and 0.16 (18%) in RPBE. On average rev-vdW-DF2 put the 7 from the gas 0.56 eV (77%) too low, the 5 splittings on the surface 0.29 eV (31%) too low and the 3 recombinations 0.28 eV (22%) too high. In rev-vdW-DF2, 29 differences between them of over 0.2 eV (0.87 on average) were 58% off, and 86% had the right sign. So rev-vdW-DF2 missed our pass mark (0.2 eV and 25%, with differences under 50% off and 85% right in sign). RPBE met it. Trends between faces are barely tested. No measured case had a halogen, a precursor or a large ligand, or was on Mo or a silicide.", "In all 26 whole reactions that were checked against tabulated enthalpies (of metal halides, carbonyls and RuO₄), all four methods put the way from the gaseous precursor to the film too far uphill, by a mean 1.6 to 1.9 eV a molecule (47% to 57% of the mean size). Their spread doesn't show this error, and how it's shared among the steps is unknown.", "That check is of clean faces. Among spectators only two values were checked, water's binding among O on Ru and CO's barrier to burning among O on Rh (with 0.44 of a layer, against the measured 0.5), and the mean absolute error was 0.18 eV (20% of the mean size) in rev-vdW-DF2, 0.33 (37%) in r²SCAN+rVV10, 0.18 (21%) in optB88-vdW and 0.27 (30%) in RPBE. These are too few for a pass.", "A lower arrangement may exist. A fragment that is no step's reactant has seldom had such a start.", "Of 161 random states and tops on covered faces, a search twice as long from another seed found one lower by over 0.1 eV for 29 (18%), by 1.12 eV at most, and only a higher one for 25. It found one for 1 of the 2 that had none.", "In 14 random cases with no spin in the narrower cells, VASP's r²SCAN+rVV10 gave the saddles' heights over their two ends within 0.008 eV of this program's on average (1.0% of their mean size), and 0.04 eV at worst."], "outcome": "The top is a saddle that was converged on DFT's forces, with a negative curvature along its mode. DFT relaxations from its two sides gave the structures before and after it. Those could stop at 0.05 eV/Å, so either may be a shelf and no true minimum.", "top_above_the_reactants_eV": {"covered": {"rev-vdW-DF2": 0.33, "r²SCAN+rVV10": 0.33, "optB88-vdW": 0.41, "RPBE": 0.41, "range": "0.08 eV, 22% of their mean size (0.08 eV without RPBE)"}, "clean": {"rev-vdW-DF2": 0.38, "r²SCAN+rVV10": 0.4, "optB88-vdW": 0.44, "RPBE": 0.46}}, "top_above_the_free_molecule_eV": {"covered": {"rev-vdW-DF2": -1.62, "r²SCAN+rVV10": -1.93, "optB88-vdW": -1.45, "RPBE": 0.98, "range": "2.91 eV, 195% of their mean size (0.48 eV without RPBE)", "signs": "differ, but only by RPBE's"}, "clean": {"rev-vdW-DF2": -1.82, "r²SCAN+rVV10": -2.12, "optB88-vdW": -1.66, "RPBE": 0.68}}, "rise_of_the_top_from_the_clean_face_eV": {"rev-vdW-DF2": 0.19, "r²SCAN+rVV10": 0.19, "optB88-vdW": 0.21, "RPBE": 0.3, "range": "0.11 eV, 49% of their mean size (0.02 eV without RPBE)", "signs": "agree"}, "rates": {"about": "By transition-state theory, at kT/h over the highest in free energy of the top and the two sides, with no tunnelling, diffusion or count of equivalent paths. Where two fragments meet, a constant is per site, and is to be multiplied by both coverages. The adsorbate's atoms vibrate harmonically on a rigid slab, with imaginary modes and those under 50 cm⁻¹ raised to that, which understates the entropy of what is loosely bound. They leave out the layer's own vibrations and the entropy of its arrangements. The products apart have no energy here, so no rise to them is counted.", "°C": [200, 300, 400], "forward": {"rev-vdW-DF2_zero_point_change_to_the_top_eV": -0.15, "rev-vdW-DF2_prefactor_over_the_top_at_300_°C_per_s": "1.5e+13", "log10_rate_constant_per_s": {"rev-vdW-DF2": [11.1, 11.6, 11.9], "r²SCAN+rVV10": [11.2, 11.6, 11.9], "optB88-vdW": [10.3, 10.8, 11.3], "RPBE": [10.2, 10.8, 11.3], "range": [1.0, 0.8, 0.6], "range_without_RPBE": [0.9, 0.8, 0.6]}}, "from_the_gas": {"about": "Of an ideal gas that is trapped at every collision, and then either leaves or takes this step, on 15 sites a nm². It assumes a free way to where the path begins, which may be a ready hole in the layer, so the real chance may be orders of magnitude lower.", "collisions_per_site_and_s_at_10_Pa": [4600.0, 4200.0, 3900.0], "log10_chance_per_collision_if_the_way_in_is_free": {"rev-vdW-DF2": [0.0, 0.0, 0.0], "r²SCAN+rVV10": [0.0, 0.0, 0.0], "optB88-vdW": [0.0, 0.0, 0.0], "RPBE": [-13.8, -12.2, -11.1], "range": [13.8, 12.2, 11.1], "range_without_RPBE": [0.0, 0.0, 0.0]}}}, "in_rev-vdW-DF2": {"apart": {"Mo(PhEt)2*": "C to 1 Mo (×3); C to 3 Mo; C to 2 Mo", "H*": "H to 3 Mo"}, "along_the_path": {"before": {"eV_against_the_top_on_the_structures_mesh": -0.19, "parting_C24–H26_Å": 1.15, "bonded": "H to 1 Mo; C to 1 Mo (×3); C to 2 Mo (×2)"}, "top": {"eV_against_the_top_on_the_structures_mesh": 0.0, "parting_C24–H26_Å": 1.48, "bonded": "C to 1 Mo (×5); H to 1 Mo; C to 2 Mo (×2)"}, "after": {"eV_against_the_top_on_the_structures_mesh": -0.45, "parting_C24–H26_Å": 2.29, "bonded": "C to 1 Mo (×5); H to 3 Mo; C to 2 Mo (×2)"}}, "at_the_top": {"bonds_to_the_slab_Å": {"C24–Mo(s)": [2.44], "H26–Mo(s)": [1.82], "C27–Mo(s)": [2.54], "C28–Mo(s)": [2.32], "C30–Mo(s)": [2.54, 2.69], "C32–Mo(s)": [2.27], "C34–Mo(s)": [2.51, 2.64], "C36–Mo(s)": [2.33]}, "own_bonds_Å": {"C2–C6": 1.53, "Mo1–C9": 2.26, "C6–C9": 1.51, "Mo1–C10": 2.25, "C9–C10": 1.43, "Mo1–C12": 2.25, "C10–C12": 1.43, "Mo1–C14": 2.28, "C12–C14": 1.43, "Mo1–C16": 2.26, "C14–C16": 1.42, "Mo1–C18": 2.25, "C9–C18": 1.43, "C16–C18": 1.43, "C20–C24": 1.52, "Mo1–C27": 2.47, "C24–C27": 1.47, "Mo1–C28": 2.33, "C27–C28": 1.48, "Mo1–C30": 2.35, "C28–C30": 1.46, "Mo1–C32": 2.22, "C30–C32": 1.47, "Mo1–C34": 2.36, "C32–C34": 1.47, "Mo1–C36": 2.32, "C27–C36": 1.48, "C34–C36": 1.47}, "bader_charge_e": -0.78, "bader_charges_e": {"Mo1": 1.12, "C2": 0.03, "C6": 0.07, "C9": -0.1, "C10": -0.13, "C12": -0.13, "C14": -0.12, "C16": -0.13, "C18": -0.14, "C20": 0.03, "C24": -0.09, "C27": -0.17, "C28": -0.29, "C30": -0.24, "C32": -0.32, "C34": -0.25, "C36": -0.29}, "work_function_eV": {"the_layer_alone": 4.84, "with_it": 3.8}, "wavenumbers_cm-1": "883i 34 41 48 63 75 85 98 101 141 166 169 176 225 225 227 240 257 259 292 326 349 353 365 379 399 409 420 459 472 494 522 523 531 565 597 608 626 652 666 710 738 759 778 797 803 816 817 839 868 874 916 928 945 957 975 982 1002 1006 1031 1049 1056 1060 1069 1099 1110 1120 1150 1168 1204 1242 1260 1266 1272 1317 1320 1320 1337 1352 1360 1363 1379 1385 1416 1423 1426 1436 1440 1442 1453 1460 1710 2904 2932 2945 2950 2980 2998 3000 3003 3009 3012 3013 3015 3064 3072 3077 3085 3088 3093 3099", "to_the_nearest_spectators_Å": ["H21–H(l) 2.41", "H25–H(l) 2.90", "H31–H(l) 3.02"], "structure_Å": "Mo1 0.00 0.00 4.04; C2 -3.90 0.34 4.66; H3 -4.05 -0.65 5.10; H4 -3.59 0.19 3.61; H5 -4.88 0.85 4.63; C6 -2.90 1.19 5.44; H7 -3.30 1.37 6.45; H8 -2.80 2.18 4.97; C9 -1.51 0.61 5.60; C10 -0.39 1.50 5.67; H11 -0.55 2.57 5.55; C12 0.94 1.00 5.82; H13 1.78 1.70 5.83; C14 1.16 -0.40 5.96; H15 2.18 -0.78 6.04; C16 0.06 -1.29 5.90; H17 0.22 -2.37 5.95; C18 -1.27 -0.79 5.73; H19 -2.10 -1.50 5.66; C20 2.42 -2.97 3.29; H21 1.66 -3.68 2.92; H22 3.38 -3.52 3.32; H23 2.15 -2.68 4.32; C24 2.54 -1.74 2.42; H25 3.36 -1.09 2.74; H26 3.32 -2.40 1.36; C27 1.33 -0.94 2.18; C28 1.43 0.53 2.28; H29 2.38 0.98 2.61; C30 0.25 1.38 2.16; H31 0.35 2.45 2.42; C32 -1.09 0.78 2.26; H33 -1.96 1.41 2.46; C34 -1.21 -0.68 2.13; H35 -2.18 -1.12 2.40; C36 -0.02 -1.52 2.29; H37 -0.15 -2.56 2.61; Mo(s) 2.36 -1.68 -0.01; Mo(s) 1.47 0.91 -0.01; Mo(s) -1.28 0.89 0.01; Mo(s) -0.37 -1.70 -0.01; H(l) 1.81 -5.18 1.04; H(l) 5.46 0.00 1.07; H(l) 0.94 5.10 1.11"}}, "notes": ["In RPBE the reactant lies above the free molecule at this structure, so barriers and rates from that state mean little there."], "doubts": ["The barrier to getting through the layer from the gas has no estimate here, and may be what limits this step."], "run_times": ["a search for a fragment's layers with the learned potential PET-MAD (142 atoms): 2,122 s on 16 vCPUs (AMD EPYC).", "anneals by molecular dynamics, and relaxations with a learned potential, and not DFT (116 atoms): 119 s on one shared H100.", "relaxations with a learned potential, and not DFT (116 atoms): 2 s on one shared H100.", "rev-vdW-DF2 relaxation of a slab in our DFT code, 4 runs (116 atoms): 77 to 88 s each on 16 vCPUs (AMD EPYC).", "rev-vdW-DF2 single point on a slab in our DFT code, with a search for lower electronic states, 2 runs (116 atoms): 53 to 385 s each on 16 vCPUs (AMD EPYC).", "a search for a fragment's poses with the learned potential PET-MAD (137 atoms): 719 s on 16 vCPUs (AMD EPYC).", "a search for a step's saddles with the learned potential PET-MAD, 2 runs (137 to 153 atoms): 713 to 2,372 s each on 16 vCPUs (AMD EPYC).", "a search for a fragment's poses among spectators with the learned potential PET-MAD (153 atoms): 416 s on 16 vCPUs (AMD EPYC).", "rev-vdW-DF2 search for a saddle and its ends in our DFT code, with the learned potential PET-MAD choosing the steps (153 atoms): 3,819 s on 16 vCPUs (AMD EPYC).", "a run of our DFT code that needed more memory, 2 runs (116 to 153 atoms): 445 to 600 s each on 16 vCPUs (AMD EPYC).", "rev-vdW-DF2 single point on a slab in our DFT code, with a search for lower electronic states, 2 runs (116 to 153 atoms): 285 to 491 s each on 32 vCPUs (AMD EPYC).", "r²SCAN+rVV10 single point on a slab in our DFT code, with a search for lower electronic states, 2 runs (116 to 153 atoms): 352 to 571 s each on 16 vCPUs (AMD EPYC).", "optB88-vdW single point on a slab in our DFT code, with a search for lower electronic states, 2 runs (116 to 153 atoms): 93 to 200 s each on 16 vCPUs (AMD EPYC).", "RPBE single point on a slab in our DFT code, with a search for lower electronic states, 2 runs (116 to 153 atoms): 80 to 128 s each on 16 vCPUs (AMD EPYC).", "rev-vdW-DF2 force constants of an adsorbate by finite differences in our DFT code, 7 runs (153 atoms): 1,457 to 1,806 s each on 16 vCPUs (AMD EPYC)."]}